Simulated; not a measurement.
{"formula": "C8H8Cl2N4", "space_group": "P-1", "property": "band gap under pressure", "method": {"name": "r²SCAN+rVV10, from cells of slightly less and more volume with the shape and atoms relaxed, at 0 K", "program": "dft", "known_error": "In our tests of r²SCAN on nine mostly stiff crystals without moments, the gap's dE/d ln V was on average 1.0 eV from the measured one and its dE/dP 7 meV per GPa, though a soft crystal's error per GPa can be many times that."}, "notes": ["Its molecules, chains or layers are only weakly bound to one another, so the modulus, and any slope per GPa, is rough.", "The remaining notes are on the crystal's structure and ground state.", "In a crystal of molecules, the gap in r²SCAN+rVV10 was typically 35 to 45% narrower than by G₀W₀ in our tests."], "values": {"gap_slope_with_pressure_meV_per_GPa": -140, "gap_slope_with_log_volume_eV": 1.77, "least_direct_gap_slope_with_log_volume_eV": 1.77, "hydrostatic_bulk_modulus_GPa": 12.6}, "structure": {"cell": {"a": 6.913, "b": 8.217, "c": 8.906, "alpha": 70.1, "beta": 83.34, "gamma": 72.98}, "sites": [["C", "2i", 0.0663, 0.309, 0.4208], ["C", "2i", 0.2381, 0.0449, 0.9061], ["C", "2i", 0.2375, 0.2983, 0.9427], ["C", "2i", 0.2539, 0.4886, 0.0485], ["C", "2i", 0.2606, 0.2075, 0.1093], ["C", "2i", 0.2744, 0.313, 0.3453], ["C", "2i", 0.2761, 0.0253, 0.1617], ["C", "2i", 0.3457, 0.4615, 0.366], ["H", "2i", 0.0442, 0.5633, 0.6333], ["H", "2i", 0.0161, 0.2018, 0.4051], ["H", "2i", 0.0738, 0.2853, 0.5483], ["H", "2i", 0.2377, 0.5923, 0.317], ["H", "2i", 0.2575, 0.6121, 0.0651], ["H", "2i", 0.355, 0.4368, 0.4936], ["H", "2i", 0.3836, 0.1837, 0.3981], ["H", "2i", 0.4939, 0.4665, 0.3096], ["N", "2i", 0.2237, 0.2171, 0.8385], ["N", "2i", 0.2346, 0.4733, 0.9081], ["N", "2i", 0.2644, 0.9436, 0.0593], ["N", "2i", 0.2706, 0.3344, 0.1739], ["Cl", "2i", 0.2267, 0.9262, 0.7797], ["Cl", "2i", 0.3147, 0.8939, 0.3588]], "relaxed_in": "r²SCAN+rVV10", "starting_structure": "a measured one from the Crystallography Open Database"}, "ground_state": {"method": "r²SCAN+rVV10", "program": "dft", "energy_above_hull_meV_per_atom": 302, "band_gap_eV": 3.35, "magnetic_order": "none"}, "notes_on_the_results": {"notes": ["With 2% less and more volume (steps of 0.02 in ln V), and the shape and atoms relaxed, the pressure changes by +0.27 and −0.23 GPa, which is a bulk modulus of 12.6 GPa. Each 1% of volume changes a by 0.45%, b by 0.25% and c by 0.25%, and the angles too.", "The r²SCAN+rVV10 gap changes by −36 meV when squeezed and by +34 meV when stretched, so dE/d ln V is 1.77 eV and dE/dP is −140.3 meV per GPa.", "The gap stays direct, so the least direct gap has nearly the same slope."]}, "run_times": {"this_property": ["r²SCAN+rVV10 relaxation in a fixed cell, 9 runs (44 atoms, 96 k-points): from 23 s (5 steps) to 72 s (8 steps) on 16 vCPUs, summing to 7.3 min.", "r²SCAN+rVV10 single point with band energies, 3 runs (44 atoms, 24 k-points, bands at 53 k-points): 10 to 14 s each on 16 vCPUs, summing to 35 s.", "Together these used 2.1 vCPU-hours."]}}